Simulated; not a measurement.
{"formula": "LaZn2Ge2", "space_group": "I4/mmm", "property": "optical response and colour of a metal", "method": {"name": "r²SCAN", "program": "dft", "known_error": "In our tests on 21 metals, its reflectance near 633 nm missed the measured one by 4 percentage points in the median, but by 19 to 28 in copper, TiN and AuAl₂, and in an earlier test by 38 in VN."}, "notes": ["The spectrum is that of independent particles, without local fields or spin–orbit coupling. The free electrons' damping isn't calculated, but taken as 0.1 eV. The transitions between bands are smeared by 0.1 eV, and their lifetimes, which would smooth peaks and dips, are left out.", "A reflectance is a flat surface's at normal incidence, and the colour is that of its mirror reflection in daylight. They and ε are means over polarisations. The film is free-standing and has that mean ε, and the sunlight is AM1.5G. The sphere is far smaller than the wavelength, and a value for a range is a mean over photon energy. The dip is the lowest clear local minimum from 390 to 750 nm, and its place is only rough.", "r²SCAN misplaces the f levels of La, so the transitions from or to them are unreliable.", "The lowest plasmon is taken as the first energy at which ε₁ rises through zero with an ε₂ under 2, or under 5 if that zero is sharp. The strongest peak of energy loss can lie far higher. Over 8 eV ε₁ often grazes zero, so the plasmon can be many eV wide, and another zero could have counted. Its energy hasn't been tested against measurement."], "values": {"unscreened_plasma_energy_of_free_electrons_eV": 5.2, "least_unscreened_plasma_energy_over_polarisations_eV": 4.15, "polarisation_of_plasmon_and_onset": "along c", "lowest_plasmon_eV": 13.97, "interband_onset_eV": null, "reflectance_percent": {"450 nm": 53, "550 nm": 55, "633 nm": 61, "650 nm": 60}, "permittivity_at_633_nm": {"ε1": -0.51, "ε2": 28}, "dip_in_reflectance": {"wavelength_nm": 440, "reflectance_percent": 53}, "interband_ε2": {"0.5 eV": 25, "0.75 eV": 34, "1 eV": 23, "1.25 eV": 18, "1.5 eV": 22, "2 eV": 27, "3 eV": 18, "5 eV": 9.4}, "plasmonic_quality_−ε1/ε2_at_633_nm": 0.02, "colour_CIELAB": {"L*": 80, "a*": 3, "b*": 3, "C*": 4}, "sunlight_absorbed_by_an_opaque_piece_percent": 42, "daylight_through_a_10_nm_film_percent": 21, "width_of_hyperbolic_range_eV": 0.0, "absorption_of_a_small_sphere_in_water_um2_per_um3": {"400 to 700 nm": 12, "700 to 1350 nm": 4.5}, "mean_interband_ε2_from_800_to_2500_nm": 24}, "structure": {"cell": {"a": 4.204, "c": 11.233}, "sites": [["La", "2a", 0, 0, 0], ["Zn", "4d", 0, 0.5, 0.25], ["Ge", "4e", 0, 0, 0.3822]], "relaxed_in": "r²SCAN", "starting_structure": "a calculated one from the Alexandria database"}, "ground_state": {"method": "r²SCAN", "program": "dft", "energy_above_hull_meV_per_atom": 22, "magnetic_order": "none"}, "notes_on_the_results": {"notes": ["The free electrons' plasma energy is 5.20 eV (4.2 across c and 6.8 along c). The plasmon is given for light polarised along c, where the crystal conducts best. With the transitions between bands, the lowest plasmon lies at 13.97 eV, where that polarisation's ε₁ rises through zero and ε₂, with the free electrons' part, is 0.43.", "Up to 8 eV, the mean ε₂ of the transitions between bands has local peaks of 34 at 0.8 eV and 29 at 1.8 eV. For light polarised along c, the ε₂ of the transitions between bands is already over 1 at 0.3 eV, the lowest energy that is looked at, so no onset is given. A clear window, in which it stays under 1 just above the plasmon, is looked for only where the plasmon lies under 5 eV.", "At 633 nm, by axis, ε is 5.6 + 29i across c and −13 + 27i along c. Depending on the polarisation, it reflects 57% across c and 68% along c, a contrast of 11 points.", "The absorption of a small sphere of it in water has no strong, clear peak between 0.5 and 5 eV, but rises to 58 μm² per μm³ by 5 eV. The sphere's plasmon needs ε₁ near −3.5 and a small ε₂.", "From 0.94 eV to 3.28 eV, ε₁ is negative for one polarisation and positive for another. But to count as hyperbolic it has to be larger in size than ε₂ in both, and no such range is 0.05 eV wide. Within that stretch it comes nearest at 1.30 eV, where ε is 12 + 17i across c and −17 + 24i along c."]}, "run_times": {"this_property": ["r²SCAN single point with independent-particle optics (5 atoms, 576 k-points, 74 bands, k·p interpolation between the k-points): 38 s on 4 vCPUs (AMD EPYC)."]}}